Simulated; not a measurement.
{"formula": "Pb5S2I6", "space_group": "C2/m", "property": "relaxed structure and ground state", "method": {"name": "optB88-vdW", "program": "VASP 6.6.1", "in_general": "The crystal is relaxed with density functional theory in VASP, a plane-wave PAW code, using optB88-vdW, a nonlocal van der Waals functional, with spin. DFT starts from a learned potential's guess (PET-MAD or PET-OMat) where that lies near the starting structure, and from the starting structure too where the guess goes far. A few collinear magnetic orders are tried wherever a moment survives, and the relaxation keeps the starting symmetry unless such an order lowers it. All this is at 0 K, for perfectly ordered crystals, without zero-point energy, spin–orbit coupling or a Hubbard U. VASP gives the energies, forces and stresses, and our own optimiser moves the atoms and the cell, with the stress corrected for the finite cutoff.", "caveats": ["Spin–orbit coupling, which is left out, may narrow this gap. In our tests on 186 insulators with lead, pooled over methods from PBE and r²SCAN to hybrids and G₀W₀, it took 0.3 eV off the gap in the median, and up to 1.4."]}, "structure": {"cell": {"a": 14.525, "b": 4.474, "c": 14.79, "beta": 98}, "sites": [["Pb", "2a", 0, 0, 0], ["Pb", "4i", 0.1267, 0, 0.4636], ["Pb", "4i", 0.2156, 0, 0.7613], ["S", "4i", 0.2807, 0, 0.5956], ["I", "4i", 0.1192, 0, 0.2033], ["I", "4i", 0.3624, 0, 0.0644], ["I", "4i", 0.4279, 0, 0.3551]], "relaxed_in": "optB88-vdW", "starting_structure": "a measured one from the Crystallography Open Database", "before_relaxation": {"space_group": "C2/m", "cell": {"a": 14.338, "b": 4.437, "c": 14.552, "beta": 98.04}, "sites": [["Pb", "2a", 0, 0, 0], ["Pb", "4i", 0.1266, 0, 0.4633], ["Pb", "4i", 0.2164, 0, 0.7606], ["S", "4i", 0.2803, 0, 0.5943], ["I", "4i", 0.1185, 0, 0.2043], ["I", "4i", 0.3637, 0, 0.064], ["I", "4i", 0.4266, 0, 0.3565]]}}, "values": {"volume_Å3_per_atom": 36.61, "density_g_per_cm3": 6.49, "formation_energy_eV_per_atom": -0.643, "band_gap_eV": 1.76, "least_direct_gap_eV": 1.76, "magnetic_order": "none"}, "measured": ["Measured at an unlisted temperature: a = 14.338 Å, b = 4.437 Å, c = 14.552 Å and β = 98.04° (Zeitschrift für Naturforschung B 25, 223, 1970; COD 7222854). The relaxed volume is 3.8% larger. In the measured cell, the relaxed fractional coordinates put every atom within 0.03 Å of its measured place."], "notes_on_the_results": {"notes": ["Relaxed Pb₅S₂I₆: space group C2/m, 13 atoms in the primitive cell, 36.61 Å³ per atom, 6.49 g/cm³", "Neighbours: Pb1 has 6 I (4 at 3.23 and 2 at 3.25 Å) [PbI₆ octahedron]. Pb2 has 3 S (1 at 2.76 and 2 at 2.81 Å) and 5 I (2 at 3.66, 2 at 3.82 and 1 at 3.84 Å). Pb3 has 1 S at 2.75 Å and 6 I (2 at 3.27, 2 at 3.36 and 2 at 3.71 Å). S has 4 Pb (1 at 2.75, 1 at 2.76 and 2 at 2.81 Å). I1 has 4 Pb (1 at 3.25, 2 at 3.27 and 1 at 3.84 Å). I2 has 4 Pb (2 at 3.23 and 2 at 3.71 Å, the nearest two 88° apart). I3 has 6 Pb (2 at 3.36, 2 at 3.66 and 2 at 3.82 Å). The shortest Pb–Pb distance is 3.98 Å.", "The strongest bonds, judged by their lengths, form a three-dimensional network, which would be layers without the Pb–I bonds of 3.71 Å or more.", "Formation energy: −0.643 eV per atom, from fcc Pb (space group Fm-3m), orthorhombic S₈ (space group Fddd) and solid I₂ (space group Cmce).", "Magnetism: no moments survive from a start with parallel spins.", "Band gap (optB88-vdW): 1.76 eV, direct, at the zone-boundary point k = (1, 0, 0). Spin–orbit coupling, which is left out, may narrow this gap. In our tests on 186 insulators with lead, pooled over methods from PBE and r²SCAN to hybrids and G₀W₀, it took 0.3 eV off the gap in the median, and up to 1.4. Here k is in the reciprocal axes of the conventional cell."]}, "run_times": {"this_calculation": ["VASP, optB88-vdW single point (13 atoms, 15 k-points, spin-polarised, light settings): 83 s on 16 vCPUs (AMD EPYC).", "The learned potential PET-OMat, finite-difference Hessian to precondition DFT's relaxation, 2 runs (13 atoms): 9 to 10 s each on 4 vCPUs (AMD EPYC).", "VASP, optB88-vdW relaxation, 2 runs (13 atoms): 5.5 min (15 k-points, 5 steps) and 6.3 min (48 k-points, 3 steps) on 16 vCPUs (Intel Xeon).", "VASP, optB88-vdW single point with band energies (13 atoms, 25 k-points, bands at 73 k-points): 3.6 min on 16 vCPUs (AMD EPYC).", "Together these used 4.5 vCPU-hours."]}}